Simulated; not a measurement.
{"formula": "Pt12Si5", "space_group": "I4/m", "property": "orbital make-up of the electronic states", "method": {"name": "r²SCAN, with Löwdin's projections of the states", "program": "our DFT code", "known_error": "In our tests on 61 crystals, our DFT code and VASP agreed within 0.05 eV on a centre and 1 point on a share nine times in ten, but another choice of orbitals often changes a share by 10 to 60% of itself, and typically moves a centre by 0.1 eV, or by 0.3 for an early metal's d and 0.7 for a metal's p."}, "notes": ["Our DFT code projects the states on free atoms' orbitals, made orthogonal by Löwdin's method, and our own script averages over energy, so counts and shares are approximate.", "A shell's centre is the mean energy of the middle 80% of its filled states, over all its element's atoms, and its marks are the means around their 10% and 90% points. Its count includes its share of the bonds, so a formally empty shell has one too.", "Energies are from the Fermi level, and states are counted down to −12 eV, or −17 for Si 3p. A shell may have gaps between its marks, so its centre is a mean and needn't be a level. Weight in a distant band can pull a mark far out, and the centre too.", "Densities of states are of both spins, and are converged to about 5%, except beside narrow peaks and in dips. Those at the Fermi level are averaged over about 0.1 eV, so beside a steep edge they take in its tail.", "The rest of the states lies in shells that aren't named, such as most elements' outer s, or in no orbital, as between the atoms. Most metals' empty p shells aren't projected on, so their neighbours' counts and shares take in part of that weight.", "These states are calculated without spin–orbit coupling, which would split Pt 5d.", "The remaining notes are on the crystal's structure and ground state.", "A real form can lie above another if it is made at high pressure or temperature. DFT can also misrank two forms, as r²SCAN puts rutile above anatase, and hcp Co above bcc."], "caution": "The crystal's structure or ground state is in some doubt; see the notes after the results.", "structure": {"cell": {"a": 9.53, "c": 5.527}, "sites": [["Pt", "8h", 0.0552, 0.3674, 0], ["Pt", "16i", 0.1217, 0.8255, 0.2499], ["Si", "2a", 0, 0, 0], ["Si", "8h", 0.1967, 0.5768, 0]], "relaxed_in": "r²SCAN", "starting_structure": "a calculated one from the Materials Project"}, "values": {"filled_shells": {"Pt 5d": {"electrons_per_atom": 9.0, "centre_eV": -3.85, "lower_mark_eV": -6.6, "upper_mark_eV": -1.4}, "Si 3p": {"electrons_per_atom": 2.8, "centre_eV": -5.53, "lower_mark_eV": -7.9, "upper_mark_eV": -1.6}}, "states_at_the_fermi_level_per_eV_per_atom": 0.35, "mean_states_per_eV_per_atom_in_ranges_from_the_fermi_level": {"−1.5 to 0 eV": 0.58, "−0.3 to 0 eV": 0.35, "0 to 0.3 eV": 0.29, "0 to 1.5 eV": 0.3}, "shares_at_the_fermi_level_percent": {"Pt 5d": 63, "Si 3p": 19, "the rest": 18}, "states_at_the_fermi_level_per_eV_per_atom_of_its_element": {"Pt 5d": 0.32, "Si 3p": 0.23}}, "ground_state": {"method": "r²SCAN", "program": "our DFT code", "energy_above_hull_meV_per_atom": 122, "magnetic_order": "none"}, "notes_on_the_results": {"notes": ["Within 1.5 eV of the Fermi level the density of states, per eV and atom and averaged over about 0.1 eV, is highest (0.92) at −1.45 eV. Within 1.5 eV of the Fermi level it is lowest (0.20) at +0.65 eV.", "The remaining notes are on the crystal's structure and ground state.", "Another structure of this formula, one from the Materials Project in space group P4/n, lies 30 meV per atom below the crystal."]}, "run_times": {"this_property": ["Our DFT code, r²SCAN single point with density of states (17 atoms, 8×8×8 k-mesh, 14×14×14 k-mesh for the density of states): 62 s on 16 vCPUs (AMD EPYC)."]}}